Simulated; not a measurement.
{"formula": "BeAlSiO4(OH)", "space_group": "P2_1/c", "property": "relaxed structure and ground state", "method": {"name": "r²SCAN", "program": "dft", "in_general": "The crystal is relaxed with density functional theory in a plane-wave PAW code, using r²SCAN, a meta-GGA functional, with spin. DFT starts from a learned potential's guess (PET-MAD or PET-OMat) where that lies near the starting structure, and from the starting structure too where the guess goes far. A few collinear magnetic orders are tried wherever a moment survives, and the relaxation keeps the starting symmetry unless such an order lowers it. All this is at 0 K, for perfectly ordered crystals, without zero-point energy, spin–orbit coupling, a Hubbard U or long-range dispersion forces."}, "structure": {"cell": {"a": 4.632, "b": 14.328, "c": 4.778, "beta": 100.26}, "sites": [["Be", "4e", 0.043, 0.1989, 0.3262], ["Al", "4e", 0.4574, 0.555, 0.2486], ["H", "4e", 0.512, 0.2043, 0.4783], ["Si", "4e", 0.0362, 0.6004, 0.6771], ["O", "4e", 0.0261, 0.7002, 0.8434], ["O", "4e", 0.1517, 0.6229, 0.3789], ["O", "4e", 0.2631, 0.5324, 0.8815], ["O", "4e", 0.2891, 0.0532, 0.8991], ["O", "4e", 0.3789, 0.168, 0.3418]], "relaxed_in": "r²SCAN", "starting_structure": "a measured one from the Crystallography Open Database", "before_relaxation": {"space_group": "P2_1/c", "cell": {"a": 4.634, "b": 14.322, "c": 4.78, "beta": 100.31}, "sites": [["Be", "4e", 0.0429, 0.1994, 0.3259], ["Al", "4e", 0.4571, 0.5553, 0.2488], ["H", "4e", 0.489, 0.198, 0.437], ["Si", "4e", 0.0364, 0.6003, 0.6775], ["O", "4e", 0.0248, 0.6998, 0.8431], ["O", "4e", 0.1521, 0.623, 0.38], ["O", "4e", 0.263, 0.5324, 0.8818], ["O", "4e", 0.2887, 0.0531, 0.8994], ["O", "4e", 0.3794, 0.168, 0.3404]]}}, "values": {"volume_Å3_per_atom": 8.67, "density_g_per_cm3": 3.09, "formation_energy_eV_per_atom": -2.789, "cohesive_energy_eV_per_atom": 5.97, "band_gap_eV": 6.35, "least_direct_gap_eV": 6.49, "magnetic_order": "none"}, "measured": ["Measured at an unlisted temperature: a = 4.634 Å, b = 14.322 Å, c = 4.780 Å and β = 100.31° (Hazen et al., American Mineralogist 71, 977, 1986; COD 9001014). The relaxed volume is the same. In the measured cell, the relaxed fractional coordinates put every atom but H within 0.01 Å of its measured place, and every H within 0.23 Å. A measured place of H is often rough, above all where it was found with X-rays, which hardly see H and put it too near the atom that it is bonded to."], "notes_on_the_results": {"notes": ["Relaxed BeAlSiO₄(OH): space group P2_1/c, 36 atoms in the primitive cell, 8.67 Å³ per atom, 3.09 g/cm³", "Neighbours: Be has 4 O at 1.61 to 1.67 Å [BeO₄ tetrahedron, angles 105 to 114°]. Al has 6 O at 1.85 to 1.98 Å [AlO₆ octahedron, angles 80 to 99°]. H has 1 O at 0.97 Å, and faces 1 O at 2.16 Å (O–H···O 136°). Si has 4 O (2 at 1.63 and 2 at 1.64 Å) [SiO₄ tetrahedron]. O1 has 1 Si at 1.64 Å and 2 Be at 1.66 and 1.67 Å. O2 has 1 Be at 1.63 Å, 1 Si at 1.64 Å and 1 Al at 1.91 Å. O3 and O4 have 1 Si at 1.63 Å and 2 Al at 1.85 to 1.98 Å. O5 has 1 H at 0.97 Å, 1 Be at 1.61 Å and 1 Al at 1.87 Å. The shortest Be–Si distance is 2.76 Å, Be–Be 2.80 Å, Al–Al 2.84 Å, Be–Al 3.07 Å, Al–Si 3.13 Å and Si–Si 3.32 Å.", "DFT ends in this structure both from the starting structure and from a learned potential's guess.", "Formation energy: −2.789 eV per atom, from hcp Be (space group P6_3/mmc), fcc Al (space group Fm-3m), H₂ molecules, Si (space group Fd-3m) and O₂ molecules.", "Magnetism: no moments survive from a start with parallel spins.", "Band gap (r²SCAN): 6.35 eV, indirect, from the zone-boundary point k = (0, 0, 0.5) to Γ. The least direct gap is 6.49 eV, at Γ. Here k is in the reciprocal axes of the conventional cell."]}, "run_times": {"this_calculation": ["The learned potential PET-MAD, first guess at the structure, which DFT may not use (36 atoms): 20 s on 4 vCPUs (AMD EPYC).", "r²SCAN single point, 3 runs (36 atoms): from 7 s (120 k-points) to 10 s (30 k-points, spin-polarised) on 16 vCPUs, summing to 26 s.", "r²SCAN relaxation, 2 runs (36 atoms): 6 s (30 k-points, 5 steps) and 6 s (24 k-points, 7 steps) on 16 vCPUs (AMD EPYC).", "r²SCAN single point with band energies, 2 runs (36 atoms, 30 k-points): 8 s (bands at 20 k-points) and 23 s (bands at 82 k-points) on 16 vCPUs.", "Together these used 20 vCPU-minutes."]}}